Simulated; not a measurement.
{"formula": "MgZr6Zn5", "space_group": "Immm", "property": "Bader charges", "method": {"name": "r²SCAN, with Bader's analysis of the density", "program": "our DFT code", "known_error": "In our tests on over 100 crystals, our DFT code's and VASP's mean charges of an element differed by 0.01 e in the median, and by about 0.3 e at most, in perchlorates, where our DFT code's match a calculation with all the electrons."}, "notes": ["Sites are numbered by element in the order of the structure's list, and are given only where an element's atoms differ by 0.05 e or more.", "A Bader charge is not an oxidation state: in a salt it's usually smaller, and in an alloy it also counts how the atoms share the space.", "Our own script averages the atoms' charges, and gives any maximum of the density on a bond between two like atoms of a non-metal or metalloid to those atoms.", "Electrons between the atoms, as in an electride, count as an atom's unless the density has a maximum there."], "structure": {"cell": {"a": 4.73, "b": 6.727, "c": 14.216}, "sites": [["Mg", "2a", 0, 0, 0], ["Zr", "4h", 0, 0.2394, 0.5], ["Zr", "8l", 0, 0.2546, 0.1707], ["Zn", "2d", 0.5, 0, 0.5], ["Zn", "4i", 0, 0, 0.333], ["Zn", "4j", 0.5, 0, 0.1584]], "relaxed_in": "r²SCAN", "starting_structure": "a calculated one from the Alexandria database"}, "values": {"mean_charges_e": {"Mg": 1.38, "Zr": 0.89, "Zn": -1.35}, "charges_of_unlike_sites_e": {"Zr1": 0.83, "Zr2": 0.93, "Zn1": -1.45, "Zn2": -1.14, "Zn3": -1.51}, "mean_basin_volumes_Å3": {"Mg": 6.5, "Zr": 18.5, "Zn": 21.8}}, "ground_state": {"method": "r²SCAN", "program": "our DFT code", "energy_above_hull_meV_per_atom": 28, "magnetic_order": "none"}, "run_times": {"this_property": ["Our DFT code, r²SCAN single point with Bader charges (12 atoms, 432 k-points): 14 s on 16 vCPUs (AMD EPYC)."]}}